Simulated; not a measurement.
{"formula": "Co3InGe2", "space_group": "P6/mmm", "property": "magnetic ground state among collinear orders", "method": {"name": "r²SCAN", "program": "dft", "known_error": "On metals of V to Ni other than oxides and halides in our tests, it told rightly whether a magnet has a net moment or is an antiferromagnet in 82 of 96, made strong magnets' net moments 14% too large on average, and gave moments to 13 of 22 that have no magnetic order. Its competing phases and elements may have used any of our builds. Put on one zero, their energies agreed within 0.13 meV per atom in nine of ten, but about one magnetic run in fifty ended in another state."}, "notes": ["The moments are spins alone, and a site's is that within a sphere whose radius is about 0.4 of its atom's shortest bond.", "r²SCAN puts the magnetic metals Cr, Fe and Co too low in energy beside many of their compounds, so one that has been made can seem unstable, most of all where that element is among its competing phases.", "Plain r²SCAN's moments in the antiferromagnetic metals that we tested were about right where the measured ones are large, but 1 to 2 μB too high where those are about 2 μB or less. Plain r²SCAN also gives moments, small or large, to many metals that have no magnetic order."], "caution": "Some of these results are doubtful; see the notes after them.", "structure": {"cell": {"a": 5.175, "c": 3.793}, "sites": [["Co", "3f", 0.5, 0, 0], ["In", "1a", 0, 0, 0], ["Ge", "2d", "1/3", "2/3", 0.5]], "relaxed_in": "r²SCAN", "starting_structure": "a calculated one, made by putting other elements into a structure from the Materials Project or the Crystallography Open Database and relaxing it with the learned potential PET-OMat"}, "values": {"magnetic_order": "antiferromagnetic", "kind_of_order_is_decided_in_this_method": true, "net_moment_μB_per_formula_unit": 0.0, "site_moments_μB": {"Co": [1.03, -1.03, 0.79, -0.79]}, "list_of_orders": [{"order": "the ground state's order (spins opposed in 2/3 of the Co–Co pairs at 2.59 Å, all at 3.79 Å and none at 5.18 Å)", "energy_meV_per_magnetic_atom": -25}, {"order": "spins opposed in 2/3 of the Co–Co pairs at 2.59 Å, none at 3.79 Å and none at 5.18 Å (0.3 to 0.6 μB on Co)", "energy_meV_per_magnetic_atom": -2.9}, {"order": "parallel spins (0.3 μB on Co)", "energy_meV_per_magnetic_atom": 0}, {"order": "spins opposed in none of the Co–Co pairs at 2.59 Å, all at 3.79 Å and none at 5.18 Å (0.4 μB on Co)", "energy_meV_per_magnetic_atom": 3.8}]}, "ground_state": {"method": "r²SCAN", "program": "dft", "energy_above_hull_meV_per_atom": 12}, "notes_on_the_results": {"notes": ["By their coarse meshes of k-points, the list's energies can be several meV off.", "Spins are opposed in 2/3 of the Co–Co pairs at 2.59 Å.", "This is the lowest state found from 14 collinear starts. The list's distances and energies, per Co, are from rougher runs with fewer k-points, on one structure close to the final one. With the two compared states relaxed and with the full k-points, this state lies 17.6 meV per Co below the state without moments. The list leaves out further states, from +4.4 up.", "This order opposes as many of the nearest spins as it can, but they form triangles, whose three spins can't all be opposed. So a non-collinear order, which this search leaves out, may be lower.", "In its magnetic order, a distortion strains the crystal by up to 1.0% and shifts atoms by up to 0.02 Å, which is averaged out in the structure that is given."]}}